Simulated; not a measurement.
{"formula": "In2SeS2", "space_group": "P-3m1", "property": "band gap under pressure", "method": {"name": "r²SCAN+rVV10, from cells of slightly less and more volume with the shape and atoms relaxed, at 0 K", "program": "dft", "known_error": "In our tests of r²SCAN on nine mostly stiff crystals without moments, the gap's dE/d ln V was on average 1.0 eV from the measured one and its dE/dP 7 meV per GPa, though a soft crystal's error per GPa can be many times that."}, "notes": ["Its molecules, chains or layers are only weakly bound to one another, so the modulus, and any slope per GPa, is rough."], "caution": "Some of these results are doubtful; see the notes after them.", "values": {"gap_slope_with_pressure_meV_per_GPa": -131, "gap_slope_with_log_volume_eV": 4.38, "least_direct_gap_slope_with_log_volume_eV": 0.51, "hydrostatic_bulk_modulus_GPa": 33.4}, "structure": {"cell": {"a": 3.854, "c": 9.186}, "sites": [["In", "2d", "1/3", "2/3", 0.2049], ["Se", "1a", 0, 0, 0], ["S", "2d", "1/3", "2/3", 0.6649]], "relaxed_in": "r²SCAN+rVV10", "starting_structure": "a calculated one from the Alexandria database"}, "ground_state": {"method": "r²SCAN+rVV10", "program": "dft", "energy_above_hull_meV_per_atom": 35, "band_gap_eV": 0.65, "magnetic_order": "none"}, "notes_on_the_results": {"notes": ["With 2% less and more volume (steps of 0.02 in ln V), and the shape and atoms relaxed, the pressure changes by +0.76 and −0.58 GPa, which is a bulk modulus of 33.4 GPa. Each 1% of volume changes a by 0.12% and c by 0.75%.", "The r²SCAN+rVV10 gap changes by −91 meV when squeezed and by +84 meV when stretched, so dE/d ln V is 4.38 eV and dE/dP is −131.1 meV per GPa.", "The least direct gap changes by −8 meV when squeezed and by +13 meV when stretched, so its dE/d ln V is 0.51 eV and its dE/dP is −15.3 meV per GPa. The two sides differ, so that slope is rough.", "A slope of under 1 eV in the volume is within the method's error, so even its sign is unsure.", "The remaining notes are on the crystal's structure and ground state.", "The crystal's relaxation moved far from the starting structure.", "The crystal's relaxation began in space group C2/m with 10 atoms in the primitive cell, and ended within 0.03 Å of the higher symmetry of space group P-3m1.", "At its size, the gap in r²SCAN+rVV10 is typically 20 to 40% too narrow, by our tests, and can be under half the real one."]}, "run_times": {"this_property": ["r²SCAN+rVV10 relaxation in a fixed cell, 2 runs (5 atoms, 400 k-points): 9 s (1 step) and 15 s (4 steps) on 4 vCPUs (AMD EPYC).", "r²SCAN+rVV10 relaxation in a fixed cell, 3 runs (5 atoms, 400 k-points): from 8 s to 9 s (both of those: 4 steps) on 16 vCPUs (AMD EPYC), summing to 25 s.", "r²SCAN+rVV10 single point with band energies, 3 runs (5 atoms, 243 k-points, bands at 53 k-points): 7 to 8 s each on 4 vCPUs (AMD EPYC), summing to 23 s.", "Together these used 9.8 vCPU-minutes."]}}